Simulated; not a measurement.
{"subject": "Diffusion of one Ga adatom on bare ZrN(100)", "series": ["Adatoms on bare ZrN(100), in which the adatom changes", "Ga adatoms on bare faces of compounds and semiconductors, in which the substrate changes"], "substrate": "The cell has Zr₃₆N₃₆ and one adatom, in 9.71 × 9.71 Å at 90°, and is 22.4 Å high. The slab was cut from the bulk crystal, with 4 atomic layers. The lowest 2 are held at the bulk's places. Its lattice constants are r²SCAN+rVV10's. The clean slab was relaxed in each semilocal method, also from one random shake, which found nothing lower by over 0.02 eV.", "method": {"r²SCAN+rVV10": "Plane-wave PAW in the DFT code, with a cutoff of 510 eV (the middle of a smooth one), 3 × 3 k-points centred on Γ, Gaussian smearing of 0.15 eV extrapolated to zero, and a dipole correction. Sites and saddles were run without spin, unless a test of each found a lower magnetic state. Each site and saddle is converged to 0.03 eV/Å on DFT's own forces, and each saddle's DFT curvature along its path is negative or nearly zero, unless a doubt says otherwise. Forces had an SCF tolerance of 1e-6 eV an atom, which is looser than the default. Each energy had the default, and the program's search for lower electronic states.", "rev-vdW-DF2": "Converged in the same way in the same cell, with a cutoff of 510 eV. Its points began at r²SCAN+rVV10's, and it had no search of its own for other sites or paths.", "RPBE": "Converged in the same way in the same cell, with a cutoff of 510 eV. Its points began at r²SCAN+rVV10's, and it had no search of its own for other sites or paths.", "search": "The learned potential PET-MAD-S v1.6.0 and then PET-OMAD-S v1.0.0, corrected to this case's 15 r²SCAN+rVV10 points, proposed the structures. From 6 unlike places it found 1 site and traced 1 path between sites. Exchange with the surface's atoms isn't covered. Every energy here is DFT's, but which sites a saddle joins, and the stability of each point in other directions, rest on that corrected potential.", "left_out": "The energies have no zero-point or thermal part, and no spin–orbit coupling. The cell is neutral, and the surface has no defects but those named."}, "known_errors": ["Against 87 measured barriers on flat faces, mostly of metals, r²SCAN+rVV10's median error is 26% (0.08 eV), more often too high than too low, which misses our mark of 20%. Between cases that share an adatom or a substrate and differ by over 0.1 eV, it has the right order in 169 of 186 pairs, with a mean error of 47% of the mean difference. The measurements have errors too, and those of different laboratories sometimes differ severalfold. Only 9 of them aren't on metals (Ge(001), Si(001), TiO2(110), graphene), and there the median error is 31% (0.09 eV), or 26% in PBEsol.", "Against 26 measured adsorption energies of metal atoms, nearly all on metals, r²SCAN+rVV10's median error is 26% (0.53 eV; always guessing the measured median gives 15%), and it binds too strongly in 21. That misses our mark of 10%.", "A harder search from other starts, begun on another potential, was made for 19 random cases of this sort (4 slower ones, on the less symmetric faces above all, had not ended, and may do worse). It changed 1 of 18 barriers by over 0.03 eV (+0.12 eV), and 3 more had a value in only one of the searches. Rearranged structures are only met by chance, and it met one over 0.1 eV below the usual search's lowest in 4 of those cases. In one its lowest site was 0.1 eV (3%) lower.", "Thicker or wider slabs of this sort weren't tried with an adatom."], "meanings": "An adsorption energy is from the clean slab and the free atom, and is negative where the atom binds. A barrier for hopping is the highest saddle on the lowest route that was found from the adatom's lowest site to a copy of it, less that site's energy. A structure counts as rearranged, and not as a site, if an atom of the slab has left its place, or if the adatom lies over 2 Å below where it would touch the slab from above (by covalent radii).", "doubts": ["Some of these results are doubtful; see the notes after them."], "energies_eV": {"barrier for hopping, in the easiest direction": {"r²SCAN+rVV10": 0.894, "rev-vdW-DF2": 0.665, "RPBE": 0.646}, "adsorption energy": {"r²SCAN+rVV10": -3.038, "rev-vdW-DF2": -2.599, "RPBE": -2.077}}, "agreement_between_methods": ["The barrier for hopping spans 0.248 eV among these 3 methods, or 34% of their mean size.", "The adsorption energy spans 0.961 eV among these 3 methods, or 37% of their mean size.", "They agree on the sign of each energy that more than one of them gives."], "rates_per_second": {"about": "At 25, 100, 250 and 400 °C, for crossing one copy of that saddle from the site that its barrier counts from, by transition-state theory with no tunnelling or recrossing. Every method takes r²SCAN+rVV10's prefactors, which treat the adatom alone, on a held slab, as a quantum harmonic oscillator. The prefactors haven't been checked against measurements, and an error of 0.1 eV in a barrier changes a rate 49-fold at 25 °C and 5.6-fold at 400 °C.", "hopping, in the easiest direction": {"prefactor": "3.3e12, 3.3e12, 3.2e12, 3.2e12 (from vibrations of 3.2, 3.2 and 5.6 THz at the site, and 4.0 and 4.3 THz across the saddle)", "r²SCAN+rVV10": "2.5e-3, 2.7e0, 7.9e3, 6.6e5", "rev-vdW-DF2": "1.9e1, 3.4e3, 1.3e6, 3.4e7", "RPBE": "4.0e1, 6.1e3, 1.9e6, 4.7e7", "fastest_over_slowest": "1.6e4, 2.2e3, 2.4e2, 72"}}, "routes_in_r²SCAN+rVV10": {"barrier for hopping, in the easiest direction": "Routes of this height span the whole plane. On the corrected potential one of them has 1 move, of 3.2 Å, and advances by (3.2, 0.0) Å."}, "sites_and_saddles_in_r²SCAN+rVV10": {"lowest site": {"nearest_neighbours_A": "1 N at 2.05, 4 Zr at 2.99", "height_over_the_clean_slab's_outermost_atom_A": 1.86, "most_displaced_atom_of_the_slab": "N, by 0.19 Å", "adatom's_Bader_charge_e": -0.48, "adatom's_Hirshfeld_moment_muB": 0.0, "change_in_the_work_function_eV": 1.04, "atoms_around_the_adatom_A": "Ga 0.00 0.00 0.00; N 0.00 0.00 -2.05; Zr 1.63 -1.63 -1.90; Zr -1.63 -1.63 -1.90; Zr 1.63 1.63 -1.90; Zr -1.63 1.63 -1.90; N -3.27 0.00 -1.93; N 3.27 0.00 -1.93; N 0.00 -3.27 -1.93; N 0.00 3.27 -1.93; Zr 0.00 0.00 -4.16"}, "saddle of the hop": {"energy_over_the_lowest_site_eV": 0.894, "nearest_neighbours_A": "2 N at 2.68, 2 Zr at 2.78", "height_over_the_clean_slab's_outermost_atom_A": 2.11, "most_displaced_atom_of_the_slab": "Zr, by 0.11 Å", "adatom's_Bader_charge_e": -0.28, "adatom's_Hirshfeld_moment_muB": 0.0, "change_in_the_work_function_eV": 0.79, "adatom's_rough_share_of_the_motion_along_the_path": 0.95, "atoms_around_the_adatom_A": "Ga 0.00 0.00 0.00; N 1.63 0.00 -2.12; N -1.64 0.00 -2.12; Zr 0.00 1.71 -2.18; Zr 0.00 -1.71 -2.18; N 1.63 3.25 -2.13; N -1.63 3.25 -2.13; N -1.63 -3.26 -2.13; N 1.63 -3.26 -2.13; Zr 3.24 1.62 -2.23; Zr -3.24 1.62 -2.23; Zr 3.24 -1.62 -2.23; Zr -3.24 -1.63 -2.23"}}, "clean_surface": {"work_function_eV": {"r²SCAN+rVV10": 2.27, "rev-vdW-DF2": 2.72, "RPBE": 2.16}, "top_layer's_d_band_centre_from_the_Fermi_level_eV": {"r²SCAN+rVV10": {"Zr": 1.39}}}, "free_atom": {"moment_muB": {"r²SCAN+rVV10": 1.0, "rev-vdW-DF2": 1.0, "RPBE": 1.0}}, "notes_on_the_results": {"doubts": ["For the lowest site, saddle of the hop and clean slab, the program warned in r²SCAN+rVV10 that some electron density remains in the middle of the vacuum.", "For the lowest site, saddle of the hop and clean slab, the program warned in rev-vdW-DF2 that some electron density remains in the middle of the vacuum.", "For the lowest site, saddle of the hop and clean slab, the program warned in RPBE that some electron density remains in the middle of the vacuum."]}, "run_times": ["r²SCAN+rVV10 relaxation of a clean slab (72 atoms): 314 s on 16 vCPUs (AMD EPYC).", "search for sites and paths on the learned potential PET-MAD-S v1.6.0 (73 atoms): 56 s on 8 vCPUs (Intel Xeon).", "r²SCAN+rVV10 single points that steer the search in the DFT code (73 atoms): 18 s on one H100.", "search for sites and paths on the learned potential PET-OMAD-S v1.0.0, corrected to the DFT points so far, 2 runs (73 atoms): 83 to 140 s each on 8 vCPUs (AMD EPYC, Intel Xeon).", "r²SCAN+rVV10 points that settle a minimum, and its search for lower states, in the DFT code (73 atoms): 39 s on one H100.", "r²SCAN+rVV10 points that settle a saddle, and its search for lower states, in the DFT code (73 atoms): 61 s on one H100.", "r²SCAN+rVV10 single point of a clean slab, with the search for lower states, in the DFT code (72 atoms): 300 s on 16 vCPUs (AMD EPYC).", "r²SCAN+rVV10 states of a free atom in the DFT code (1 atoms): 92 s on 8 vCPUs (AMD EPYC).", "r²SCAN+rVV10 single points for the adatom's vibrations in the DFT code, 2 runs (73 atoms): 21 to 40 s each on one H100.", "rev-vdW-DF2 relaxation of a clean slab, 2 runs (72 atoms): 18 to 188 s each on 16 vCPUs (AMD EPYC).", "rev-vdW-DF2 single point of a clean slab, with the search for lower states, in the DFT code (72 atoms): 168 s on 16 vCPUs (AMD EPYC).", "rev-vdW-DF2 states of a free atom in the DFT code (1 atoms): 200 s on 8 vCPUs (AMD EPYC).", "rev-vdW-DF2 points that settle a minimum, and its search for lower states, in the DFT code (73 atoms): 28 s on one H100.", "rev-vdW-DF2 points that settle a saddle, and its search for lower states, in the DFT code (73 atoms): 34 s on one H100.", "RPBE relaxation of a clean slab, 2 runs (72 atoms): 15 to 161 s each on 16 vCPUs (AMD EPYC).", "RPBE single point of a clean slab, with the search for lower states, in the DFT code (72 atoms): 232 s on 16 vCPUs (AMD EPYC).", "RPBE states of a free atom in the DFT code (1 atoms): 120 s on 8 vCPUs (Intel Xeon).", "RPBE points that settle a minimum, and its search for lower states, in the DFT code (73 atoms): 48 s on one H100.", "RPBE points that settle a saddle, and its search for lower states, in the DFT code (73 atoms): 31 s on one H100."]}